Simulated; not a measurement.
{"formula": "LiV2O6H", "space_group": "C2/c", "property": "relaxed structure and formation energy", "method": {"name": "r²SCAN", "program": "dft", "known_error": "On oxides and halides in our tests, it missed measured formation enthalpies by 0.07 eV per atom and volumes by 1% on average. Its competing phases and elements may have used any of our builds. Put on one zero, their energies agreed within 0.13 meV per atom in nine of ten, but about one magnetic run in fifty ended in another state."}, "notes": ["A learned potential took the relaxation's first steps, and DFT finished it. No distortion of lower symmetry was looked for, except any that an order of spins or orbitals brings, so the crystal may be unstable against one.", "The hull is built from a list of measured and predicted phases of these elements, in the same method. Most of those were relaxed by a learned potential and then loosely by DFT, which in a few left the potential's cell as it was.", "In our tests the cohesive energies of 22 transition metals missed by 0.4 eV per atom on average, and a compound carries its elements' errors in proportion.", "A label such as O1 counts that element's sites, in the structure's order.", "The formation energy is relative to bcc Li, bcc V, O₂ molecules and H₂ molecules.", "Our list of phases has no other structure of this formula, so none was compared.", "In a chromate or an alkali metal's vanadate, the gap in r²SCAN can be too wide, as four were by 15 to 23% in our tests."], "structure": {"cell": {"a": 9.751, "b": 9.087, "c": 5.718, "beta": 106.91}, "sites": [["Li", "4e", 0, 0.1178, 0.25], ["V", "8f", 0.2191, 0.406, 0.2386], ["O", "8f", 0.0982, 0.097, 0.6683], ["O", "8f", 0.1551, 0.2403, 0.2083], ["O", "8f", 0.156, 0.4992, 0.9563], ["H", "4e", 0, 0.8811, 0.25]], "relaxed_in": "r²SCAN", "before_relaxation": {"source": "a calculated one from the Alexandria database", "space_group": "C2/c", "cell": {"a": 9.933, "b": 9.423, "c": 5.842, "beta": 106.54}, "sites": [["Li", "4e", 0, 0.1223, 0.25], ["V", "8f", 0.221, 0.4072, 0.2423], ["O", "8f", 0.0963, 0.0955, 0.6663], ["O", "8f", 0.1554, 0.2448, 0.2141], ["O", "8f", 0.1602, 0.4975, 0.9604], ["H", "4e", 0, 0.885, 0.25]]}}, "values": {"formation_energy_eV_per_atom": -2.25, "energy_above_hull_meV_per_atom": 41, "cohesive_energy_eV_per_atom": 5.28, "band_gap_eV": 3.3, "gap_is_direct": false, "least_direct_gap_eV": 3.34, "density_g_per_cm3": 2.82, "volume_Å3_per_atom": 12.12, "magnetic_order": "none", "dimensions_of_bonding": 3, "is_polar": false, "nearest_neighbours_Å": {"O–H": 1.2, "V–O": 1.62, "Li–O": 1.95}, "neighbours": {"Li": "6 O (2 at 1.95, 2 at 2.28 and 2 at 2.31 Å, the nearest two 110° apart) [LiO₆ octahedron, uneven bonds, angles 62 to 110°]", "V": "4 O at 1.62 to 1.77 Å [VO₄ tetrahedron]", "O1": "1 H at 1.20 Å, 1 V at 1.71 Å and 2 Li at 2.28 and 2.31 Å", "O2": "1 V at 1.62 Å and 1 Li at 1.95 Å", "O3": "2 V at 1.76 and 1.77 Å (141° apart)", "H": "2 O at 1.20 Å (161° apart)"}, "shortest_distances_of_other_pairs_Å": {"V–V": 3.33, "Li–V": 3.33, "Li–Li": 3.57}, "lowest_mixture_of_other_formulas": [{"formula": "LiV3O8", "space_group": "P2_1/m", "share_of_atoms": 0.6, "formation_energy_eV_per_atom": -2.503, "structure_is_from": "the Materials Project"}, {"formula": "LiVO3", "space_group": "C2/c", "share_of_atoms": 0.25, "formation_energy_eV_per_atom": -2.531, "structure_is_from": "the Materials Project"}, {"formula": "H2O", "space_group": "Cmc2_1", "share_of_atoms": 0.15, "formation_energy_eV_per_atom": -1.045, "structure_is_from": "the Materials Project"}], "energy_above_that_mixture_meV_per_atom": 41}, "notes_on_the_results": {"notes": ["Through its 6 O, Li shares edges with 2 Li, and corners with 6 V. Through its 4 O, V shares corners with 3 Li and 2 V (V–O–V 141°).", "No moments survive from a start with parallel spins.", "The band gap is indirect, from Γ to a point near k = (0.42, 0, −0.43). The least direct gap lies at a point near k = (0.18, 0, −0.42). Here k is in the reciprocal axes of the conventional cell."]}, "run_times": {"relaxation_and_ground_state": ["The learned potential PET-OMat, first guess at the structure, which DFT may not use (20 atoms): 10 s on 4 vCPUs (AMD EPYC).", "r²SCAN single point (20 atoms, 40 k-points, spin-polarised): 19 s on 4 vCPUs (Intel Xeon).", "r²SCAN single point (20 atoms, 180 k-points): 10 s on 16 vCPUs (Intel Xeon).", "r²SCAN relaxation (20 atoms, 40 k-points, 8 steps): 12 s on 16 vCPUs (Intel Xeon).", "r²SCAN single point with band energies, 2 runs (20 atoms, 40 k-points): 10 s (bands at 90 k-points) and 10 s (bands at 54 k-points) on 16 vCPUs (Intel Xeon).", "r²SCAN single point with band energies (20 atoms, 40 k-points, bands at 15 k-points): 17 s on 4 vCPUs (Intel Xeon).", "Together these used 14 vCPU-minutes."]}}